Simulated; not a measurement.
{"formula": "Au2InSn2", "space_group": "P2_1/m", "property": "Mössbauer parameters", "of": {"nucleus": "119Sn"}, "method": {"name": "r²SCAN", "program": "dft", "known_error": "In our tests its isomer shifts missed 27 measured ones by 0.12 mm/s on average, and its splittings were typically a quarter off, and too large for tin(II)."}, "notes": ["The parameters are for atoms at rest. Velocities are for the γ ray of 23.87 keV. The splitting has the sign of eQVzz, for the excited level's tabulated quadrupole moment Q of −132 mb (Stone, IAEA, INDC(NDS)-0833, 2021). A site's number counts its element's sites in the structure's order.", "The isomer shift is against CaSnO₃ or SnO₂, from the density at the nucleus by a straight line that is fitted to the measured shifts of 27 sites. How well it ranks similar crystals hasn't been tested.", "Spin–orbit coupling is left out, which can move the gradients at and beside Au, In and Sn. In our tests it moved some heavy elements' by next to nothing, and Bi's in Bi₂Se₃ by over half.", "Where the asymmetry is near 1, the signs and Vzz's axis say little."], "values": {"sites": {"Sn1": {"isomer_shift_mm_per_s": 2.65, "quadrupole_splitting_mm_per_s": -0.38, "Vzz_1e21_V_per_m2": 4.11, "asymmetry": 0.83, "Vzz_axis": "along b"}, "Sn2": {"isomer_shift_mm_per_s": 2.65, "quadrupole_splitting_mm_per_s": 0.43, "Vzz_1e21_V_per_m2": -5.03, "asymmetry": 0.47, "Vzz_axis": "towards a neighbouring Au"}}, "mean_isomer_shift_mm_per_s": 2.65}, "structure": {"cell": {"a": 5.415, "b": 4.032, "c": 11.056, "beta": 101.92}, "sites": [["Au", "2e", 0.0353, 0.25, 0.1828], ["Au", "2e", 0.3593, 0.25, 0.5544], ["In", "2e", 0.8979, 0.25, 0.6258], ["Sn", "2e", 0.2509, 0.25, 0.9702], ["Sn", "2e", 0.568, 0.25, 0.2669]], "relaxed_in": "r²SCAN", "starting_structure": "a calculated one from the Alexandria database"}, "ground_state": {"method": "r²SCAN", "program": "dft", "energy_above_hull_meV_per_atom": 65, "magnetic_order": "none"}, "notes_on_the_results": {"notes": ["By Löwdin's projections, Sn1's valence shell holds 1.70 s and 2.45 p electrons, of which the p orbital along the axis of Vzz holds 0.78 electrons, and the two across it 0.84 each on average; Sn2's valence shell holds 1.69 s and 2.40 p electrons, of which the p orbital along the axis of Vzz holds 0.84 electrons, and the two across it 0.78 each on average. These counts move charge from anions to cations, so they compare only between sites with like neighbours, and to about 0.03 electron. In our tests an imbalance of under 0.2 electron followed the gradient poorly. In a few test crystals an s electron was worth about +3.6 mm/s of shift, and a p electron −0.4."]}, "run_times": {"this_property": ["r²SCAN single point with electric field gradients, 2 runs (10 atoms): 22 s (1,716 k-points) and 38 s (768 k-points) on 16 vCPUs.", "r²SCAN single point (10 atoms, 378 k-points): 20 s on 16 vCPUs (Intel Xeon).", "Together these used 21 vCPU-minutes."]}}